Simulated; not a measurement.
{"formula": "TlCuPO4", "space_group": "C2/c", "property": "vacancy", "of": {"defect": "O vacancy", "site": ["O", "8f", 0.0937, 0.1409, 0.6602], "charge": 0}, "method": {"name": "r²SCAN supercell, relaxed in a fixed cell", "program": "dft", "known_error": "In 25 pure metals the vacancy's energy was 0.3 eV from the measured one on average and up to 1.1 eV off, and O's in twelve oxides 0.8 eV and up to 1.9; no alloy or metallic compound was checked, and of magnetic compounds only two oxides, whose O vacancies were 0.3 and 0.9 eV too high."}, "notes": ["It is in an antiferromagnetic supercell of 140 atoms that repeats every 10.7 Å.", "In the compound the chemical potential of O is at most its element's, and wherever it is lower, the vacancy costs less by as much.", "Only the neutral defect was calculated, though in a crystal with a gap a charged one may cost less.", "An element's sites are numbered in the order in which the structure lists them.", "The values leave out spin–orbit coupling.", "The remaining notes are on the crystal's structure and ground state.", "r²SCAN can choose the wrong magnetic order, or give one to a crystal that really has none."], "caution": "Some of these results are doubtful; see the notes after them.", "structure": {"cell": {"a": 6.737, "b": 6.938, "c": 17.953, "beta": 93.55}, "sites": [["Tl", "8f", 0.0076, 0.2056, 0.4378], ["Cu", "8f", 0.2484, 0.0755, 0.7494], ["P", "8f", 0.0299, 0.3259, 0.8538], ["O", "8f", 0.0937, 0.1409, 0.6602], ["O", "8f", 0.0944, 0.4888, 0.1616], ["O", "8f", 0.1252, 0.3314, 0.9322], ["O", "8f", 0.1965, 0.3252, 0.7948]], "relaxed_in": "r²SCAN", "starting_structure": "a calculated one from the Materials Project"}, "values": {"formation_energy_with_its_atom_put_in_its_element_eV": 4.05, "the_same_with_no_atom_moved_eV": 4.7, "element_as": "O₂ molecules", "change_of_net_moment_muB": 0.0}, "ground_state": {"method": "r²SCAN", "program": "dft", "energy_above_hull_meV_per_atom": 0, "magnetic_order": "antiferromagnetic"}, "notes_on_the_results": {"notes": ["Those differ slightly, which adds to the error of any difference between the runs, and can by itself fail a check.", "Of the sites that DFT relaxed, the cheapest is O1.", "Relaxing moves the nearest atom, P, by 0.42 Å inwards. The distances that shorten by 0.4 Å or more, to under 3.6 Å, are 1 Cu–P from 3.09 to 2.35 Å, 1 O–Tl from 3.81 to 3.08 Å, 1 Cu–O from 3.54 to 3.13 Å, 1 Cu–O from 4.37 to 3.46 Å and 1 O–P from 4.24 to 3.56 Å. One further O atom moves by 0.9 Å.", "The crystal's gap in r²SCAN is 1.66 eV, and the vacancy leaves 1.0 electrons in it, about 0.8 eV above the valence band.", "A learned potential (PET-OMat) gave DFT its first guesses, and found no other low minimum by pushing the atoms around this vacancy. From the undistorted crystal, DFT reached the same energy. Also relaxed: O4 from its first guess, 0.03 eV higher (its largest move is O's 0.37 Å, its shortest new contact is Cu–P at 2.59 Å and its highest filled level lies about 0.5 eV above the valence band); O2, 0.04 eV higher (its largest move is O's 0.85 Å, its shortest new contact is Cu–P at 2.35 Å and its highest filled level lies about 0.8 eV above the valence band); O3 from a pushed guess, 0.04 eV higher (its largest move is O's 1.79 Å, its shortest new contact is Cu–P at 2.35 Å and its highest filled level lies about 0.8 eV above the valence band); O4 from a pushed guess, 0.09 eV higher; O3 from its first guess, 0.13 eV higher.", "The remaining notes are on the crystal's structure and ground state.", "Without a U, the gap in r²SCAN of a compound with moments on an open d shell can be several times too narrow."]}, "run_times": {"this_property": ["The learned potential PET-OMat, relaxations of a supercell with a vacancy (139 atoms, 4 defect positions): 6.0 min on 16 vCPUs (Intel Xeon).", "r²SCAN relaxation in a fixed cell, 9 runs (4 k-points, spin-polarised): from 1.9 min (140 atoms, 6 steps) to 5.5 min (139 atoms, 10 steps) on 16 vCPUs (AMD EPYC), summing to 30 min.", "r²SCAN relaxation in a fixed cell, with its SCF unconverged (139 atoms, 4 k-points, spin-polarised): 28 min on 16 vCPUs (AMD EPYC).", "r²SCAN relaxation in a fixed cell (139 atoms, 4 k-points, spin-polarised, 13 steps): 2.7 h on 32 vCPUs (AMD EPYC).", "r²SCAN single point, 11 runs (spin-polarised): from 30 s (28 atoms, 40 k-points) to 4.5 min (139 atoms, 8 k-points) on 16 vCPUs (AMD EPYC), summing to 22 min.", "r²SCAN single point (28 atoms, 20 k-points, spin-polarised): 49 s on 4 vCPUs (Intel Xeon).", "Together these used 109 vCPU-hours.", "Its runs, timed or not, include those on the perfect crystal, but not any shared ones behind its element's energy."]}}